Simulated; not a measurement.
{"formula": "PbSe", "space_group": "Fm-3m", "property": "refractive index and optical absorption", "method": {"name": "r²SCAN with spin–orbit coupling, by independent particles, with the shift that would give HSE06's gap without the coupling, and without excitons, local fields or phonons", "program": "dft"}, "notes": ["Optical spectrum by independent particles, in the DFT code with r²SCAN and spin–orbit coupling, on the structure that r²SCAN+rVV10 relaxed, without excitons, local fields or phonons. Each transition is smeared by 0.1 eV, which limits how well an onset is placed.", "The remaining notes are on the crystal's structure and ground state.", "Without spin–orbit coupling, the gap in r²SCAN+rVV10 of a compound of Pb, Bi or Po can be far wider than the real one, as it is in PbTe and Bi₂Te₃.", "With spin–orbit coupling a gap in r²SCAN+rVV10 is usually too narrow, so it needn't be nearer the real one than the gap without."], "caution": "Some of these results are doubtful; see the notes after them.", "values": {"refractive_index_at_589_nm": null, "onset_of_direct_absorption_at_1_per_μm_eV": null}, "structure": {"cell": {"a": 6.14}, "sites": [["Pb", "4a", 0, 0, 0], ["Se", "4b", 0.5, 0.5, 0.5]], "relaxed_in": "r²SCAN+rVV10", "starting_structure": "a measured one from the Crystallography Open Database"}, "measured": ["The measured band gap is 0.145 eV, at 4.2 K, by magneto-optical Landau-level spectroscopy, on a film, taken here to be of the form with space group Fm-3m (Krizman et al., arXiv:1810.10490, 2018).", "The measured electronic permittivity is 23, from the refractive index (quoted by Egerton, thesis, 1968).", "A measured gap includes the effects of vibrations and of spin–orbit coupling, which usually narrow it, and an optical one is lower again by the exciton's binding. Where the gap is indirect, a value that isn't said to be direct or indirect may be the lowest direct gap."], "ground_state": {"method": "r²SCAN+rVV10", "program": "dft", "energy_above_hull_meV_per_atom": 0, "magnetic_order": "none"}, "notes_on_the_results": {"notes": ["Since the unshifted direct gap with the coupling is so narrow, none of the figures in these notes is given as a value.", "Every transition is moved up by 0.12 eV, which without the coupling would make the least direct gap 0.72 eV, as in HSE06. The coupling narrows r²SCAN's least direct gap by 0.55 eV, to 0.05 eV, which the shift makes 0.17 eV. It narrows r²SCAN's band gap by 0.55 eV, and the same change turns the 0.72 eV in HSE06 into 0.17 eV.", "Averaged over polarisations, absorption reaches 1 per μm (10⁴ cm⁻¹) at 0.20 eV, which is 0.03 eV above the band gap of 0.17 eV, and 10 per μm at 1.01 eV. At 589 nm (2.10 eV) it is 41 per μm.", "Up to 7 eV, the mean ε₂ has peaks of 7.2 at 0.3 eV and 38 at 2.7 eV.", "With the ions held, the mean permittivity is 28.84 in the static limit, for a long-wave index of 5.37. At 589 nm the refractive index is 5.13. That photon's energy lies above the direct gap, so the index there is the real part of a complex one, and can change fast with the wavelength. The index rises by 0.3766 from 656 to 486 nm, for an Abbe number of 11.0, which doesn't count, since the crystal absorbs at or near those wavelengths.", "Sunlight (AM1.5G) offers 69.0 mA/cm² above the band gap of 0.17 eV, of which a film 500 nm thick on a mirror, with no reflection at its front, absorbs 68.3. With only the radiative loss of a perfect absorber with that gap, the film's efficiency would be 0.8%.", "Without the coupling, by the same functional and shift, absorption would reach 1 per μm at 0.92 eV, which is 0.20 eV above its band gap of 0.72 eV; at 589 nm the absorption would be 22 per μm and the index 5.45; the film's efficiency would be 20.4%.", "The shift exceeds the unshifted direct gap with the coupling, so the strength of the absorption near the edge is uncertain. With the coupling the unshifted direct gap is under 0.15 eV. In this sum one k-point at so narrow a gap stands for its whole cell of the mesh, or is missed, so the absorption near the edge and the permittivity can be out several times over.", "The remaining notes are on the crystal's structure and ground state.", "An estimate puts this formula's other structure higher. It rests on a stored DFT result in the DFT code's r²SCAN+rVV10."], "on_the_method": {"known_error": "Our tests don't cover a spectrum that fails its checks."}}, "run_times": {"this_property": ["r²SCAN single point, 2 runs (2 atoms): 1 s (6×6×6 k-mesh) and 2 s (9×9×9 k-mesh) on 4 vCPUs (Intel Xeon).", "r²SCAN single point with band energies, 2 runs (2 atoms, 7×7×7 k-mesh): 2 s (bands at 73 k-points) and 2 s (bands at 3 k-points) on 4 vCPUs (Intel Xeon).", "HSE06 single point (2 atoms, 6×6×6 k-mesh): 4 s on 16 vCPUs (Intel Xeon).", "r²SCAN+SOC single point with band energies (2 atoms, 6×6×6 k-mesh, with a search for the band edges): 8 s on 4 vCPUs (Intel Xeon).", "r²SCAN+SOC ground state and band symmetries (2 atoms, 6×6×6 k-mesh): 4 s on 16 vCPUs (Intel Xeon).", "r²SCAN+SOC single point with independent-particle optics (2 atoms, 9×9×9 k-mesh, 27×27×27 k-mesh for the optics, 24 empty bands): 80 s on 16 vCPUs (Intel Xeon).", "r²SCAN single point with independent-particle optics, 2 runs (2 atoms, 12 empty bands): 9 s (8×8×8 k-mesh) and 18 s (9×9×9 k-mesh, 27×27×27 k-mesh for the optics) on 4 vCPUs (Intel Xeon).", "Together these used 26 vCPU-minutes."]}}